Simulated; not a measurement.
{"formula": "LaPtSb", "space_group": "P3m1", "property": "plasma frequency and Fermi velocity", "method": {"name": "r²SCAN+rVV10", "program": "The DFT code and BoltzTraP2 26.3.1", "known_error": "In our tests on 28 metals, its plasma frequencies missed the measured ones by 13% in the median and were mostly too high, most of all in the magnets Fe and FeSn, at 1.7 and 2.6 times the measured."}, "notes": ["BoltzTraP2 interpolated the bands from 376 irreducible k-points. The sums over the Fermi surface are at 300 K, without spin–orbit coupling. The plasma frequency is Drude's, unscreened. All electrons are taken to have one mean free path λ, which isn't calculated. Correlations that make electrons heavier are left out."], "caution": "The crystal's structure or ground state is in some doubt; see the notes after the results.", "values": {"plasma_frequency_eV": 2.68, "rms_fermi_velocity_1e5_m_per_s": 4.0, "resistivity_times_mean_free_path_1e-16_ohm_m2": 33.2, "lowest_plasma_frequency_eV": 2.34, "highest_plasma_frequency_eV": 2.84, "resistivity_times_mean_free_path_along_best_axis_1e-16_ohm_m2": 27.2, "resistivity_times_mean_free_path_along_worst_axis_1e-16_ohm_m2": 37.3}, "structure": {"cell": {"a": 4.55, "c": 4.227}, "sites": [["La", "1a", 0, 0, 0], ["Pt", "1b", "1/3", "2/3", 0.4588], ["Sb", "1c", "2/3", "1/3", 0.5103]], "relaxed_in": "r²SCAN+rVV10", "starting_structure": "a calculated one from the Alexandria database"}, "ground_state": {"method": "r²SCAN+rVV10", "program": "dft", "energy_above_hull_meV_per_atom": 14, "magnetic_order": "none"}, "notes_on_the_results": {"notes": ["The plasma frequency is 2.84 eV in the ab plane and 2.34 along c, with a root mean square of 2.68. On their own k-mesh, these sums have 0.43 states per eV and atom at the Fermi level.", "The resistivity times λ is 37.3 × 10⁻¹⁶ Ω m² in the ab plane and 27.2 along c, with a harmonic mean of 33.2.", "The remaining notes are on the crystal's structure and ground state.", "The crystal lies 14 meV per atom above another structure of this formula, one built by analogy with a form of PrPtSb, in space group P6_3mc."]}, "run_times": {"this_property": ["r²SCAN+rVV10 single point with band energies, 3 runs (3 atoms, 675 k-points): from 12 s (bands at 124 k-points) to 29 s (bands at 320 k-points) on 4 vCPUs (Intel Xeon), summing to 58 s.", "BoltzTraP2, band interpolation and Boltzmann transport, 2 runs (3 atoms, 3 bands): 7 s (124 irreducible k-points) and 7 s (376 irreducible k-points) on 4 vCPUs (AMD EPYC).", "Together these used 4.8 vCPU-minutes."]}}